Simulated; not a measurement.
{"film": "NiSi", "face": "NiSi(010)", "precursor": "Ni(Me-amd)2", "co_reactants": ["SiH4"], "abbreviations": {"HMe-amd": "N,N'-dimethylacetamidine, C4H10N2", "Me-amd": "N,N'-dimethylacetamidinate, C4H9N2"}, "about": "A calculated cycle of thermal atomic layer deposition (ALD), in growth on one face of the film itself, so it says nothing of nucleation on another material. Its values are calculated, and use a measurement only where they say so. The precursor and the process may never have been tried, and volatility wasn't calculated. * marks an adsorbed species, (g) a gas and (s) a solid. Formulas show which atoms are joined, and no multiple bonds.", "caveat": "In rev-vdW-DF2's tests of this slab with Cl, CO and an adatom, a finer k-mesh than the energies' moved an energy of adsorption by up to 0.01 eV (0.9%), a wider cell (where the site was the same) by 0.05 eV (3.9%), and more held layers by 0.03 eV (2.3%), where the percentages are of those energies' mean size. Large adsorbates in the wide cell also shift the top atoms sideways, by up to 0.5 Å, which those tests don't cover. ", "series": ["Thermal ALD on NiSi(010) with SiH4, in which the metal's precursor changes", "Thermal ALD on NiSi(010) from Ni(Me-amd)2, in which the co-reactant changes", "Thermal ALD from Ni(Me-amd)2 and SiH4, in which the film or its face changes"], "method": {"slab": "The slab was cut from the crystal at rev-vdW-DF2's lattice (a = 5.156, b = 3.364, c = 5.600 Å), and is 6.7 Å thick, with its lowest 40% of atoms held and Ni and Si outermost. In rev-vdW-DF2 its surface energy is 16% above that of the lowest face that was tried, (111), at chemical potentials midway between those of the film's equilibria with its two neighbouring solids.", "dft": "Plane-wave PAW DFT in our DFT code. Each adsorbed fragment and each step was calculated alone on a slab about 11 to 14 Å wide. Learned potentials proposed poses and paths, and rev-vdW-DF2 gave the structures and the adsorbates' harmonic vibrations. r²SCAN+rVV10, optB88-vdW and RPBE are single points on those. optB88-vdW is close kin to rev-vdW-DF2, so their agreement shows little. RPBE has no dispersion, and can leave a molecule unbound on those structures, which acts as a false barrier to its landing, so its kinetics means little for bulky precursors.", "network": "The steps were listed by rule: the loss of each ligand, the scissions of small fragments, chosen transfers of H and of ligands, and the ways to volatile products. A step outside that list may be faster. A metal complex or silane that any of our cycles doses is taken only in the pose in which it lands, even where a step makes it on the face. Some have a form that is lower by 0.2 to about 2 eV, so such a step can be far too slow. A larger ligand breaks down only by the one or two routes that a rough search with the learned potential PET-MAD found easiest, and takes H in one order. That choice matters: for one Ru precursor, adding other cycles' carbon fragments cut the growth 7 to 600 times, and the precursor's own deposition thousands of times.", "rates": "Harmonic transition-state theory, on the adsorbates' own modes less a saddle's lowest, with those under 50 cm⁻¹ raised to that, and ideal gases with their full entropy. There's no tunnelling, and equivalent paths count once. Diffusion and a molecule's landing in its adsorbed state are assumed to have no barrier. An atom joins or leaves a solid, with no barrier, as a bare adatom. On a flat face a lone one usually lies well above the solid, so the last ligand may leave more easily at a real step or island. A metal atom can also do so with one of the face's O, as at a kink, and in a further run with one halogen. Either can give etching, which may or may not be real. Where DFT's layers of a compound film's own elements, or of Al or Zn, gather into islands, atoms also pass straight between those and the solids, which can speed etching as well as growth, though a step's values are a lone adatom's. Other atoms first have to leave theirs.", "simulation": "Our own mean-field rate equations, with 15 sites a nm² and nothing fitted to measurements, ran from the clean face for up to 100 cycles. Residues can go on building up for thousands, so even a growth that isn't marked as still changing may later fall, or stop. By-products never return, one with a metal, Si or B but no C or H leaves no faster than its vapour pressure in that functional allows (where it isn't also a reactant, and the calculated solids and 100 Pa of O2 can make it up; RPBE's is often many powers of ten above the others', and can give false etching), and the face keeps its structure. In a cycle, residues stay on top and block the face, and a solid that their chemical potentials favour is only noted. The precursor was also run by itself, on the steps that all its cycles on this face share, and once more with its metal's carbides, nitrides, oxides and phosphides free to grow and one atomic layer of the film within reach. Any carbon of its own can also become graphite, with no barrier, in a third such run, and in no other. In those three its own O, and its N except on a nitride, are crowded as its other fragments are. No other solid has a surface of its own, so the model can miss the growth of an oxide that ends a real window. The cycles ended sooner only where they repeated exactly, or were very slow to integrate. Any others are marked as still changing if their deposit varied by over 5% plus 0.005 atoms a nm² in the last 30, unless they swing. A swing's mean can depend on the time steps. The metal and each calculated compound of the film's two elements can grow, with no barrier to nucleation or to mixing, though a bare metal atom reaches a compound only through its pure solid, and one atomic layer of the earlier film can react in each cycle, or in the whole of a reactant's run by itself. Many windows rest on that depth. Si or B that nothing takes up stays adsorbed, so its dose limits itself by assumption. Bare foreign adatoms that are under 1e-20 a site name no solid, unless the face also holds islands of them, or bare carbon chains.", "crowding": "A fragment's binding weakens as in DFT's layers of it, or of one with the same two or more atoms other than H, and steeply beyond the densest, which a small cell can make too sharp for a large ligand. Any other, and NH3, is raised by the layer's spreading pressure times its van der Waals footprint, and if it's volatile by at most its binding. Any attraction in DFT's layers is left out, unless single atoms gather into islands. A gas with a calculated vapour pressure counts as volatile above 1e-4 Pa, a sharp switch that can itself start or stop the growth. Only this cycle's own layers lend their curves, so another cycle on this face may crowd the same fragment differently. A molecule that may lie on top of the layer takes almost no room, so one that evaporates slowly can pile up past a layer. A metal complex's saddle is raised as its reactants are, and any other by the mean of its two sides. There are no hydrogen bonds between unlike species, so NH3 and H2O are hindered too much. In 5678 of our rev-vdW-DF2 calculations of a fragment or a saddle in a layer of another, made after this rule was chosen, the mean rise was 0.52 eV, and 0.80 eV by this rule, whose mean error was 0.50 eV (77% of the rises' mean size). 40% of those layers were of O, CO, Cl or F, and 75% on pure metals. A full layer can jam, since a step's products need their whole size in it, which can give a false lack of growth. Growth can be very sensitive to those sizes: making one residue 7% smaller cut one cycle's a hundredfold, and giving fragments that differ only in H their own sizes, in place of one, moved some onsets by over 200 K, in several functionals alike. The model also assumes that H crowds only H, that bare metal atoms crowd only each other, that a co-reactant's own O, N, halogen, Si, B, Al or Zn species crowd only each other (but for O beside a halide or oxide precursor), and that all the rest crowd each other. In DFT's layers those groups do crowd each other. The assumption stands in for a real layer's defects and for reactions on top of it, so the groups' amounts can add up to more than a real face holds. One further run has a single group. Where a layer was calculated in two cells, and its lone fragment binds more strongly in the wider one than in the narrower, that gain is left out, as is any smaller repulsion."}, "checks_against_measurements": ["This model missed our pass mark against published processes (70% of each outcome right, and temperatures within 50 K, better than guessing their median and 75% in order). So did an earlier version, whose cases guided its changes. It ran at its own doses, on flat faces, and is fitted to no case, but wasn't built blind to any. Growth counted, self-limited or not, at any temperature that the paper tried, unless one foreign solid stayed favoured. The figures are rev-vdW-DF2's. Its new cases are too few for a pass. Of 6 processes that grew the metal, it grew it in 3, but all of those are just old cases with one more dose. In 6 that grew an oxide or a nitride, it grew no metal, but nothing else either. Many of the published ones are only upper bounds, and one is disputed. On the old cases, which are no test of the changes, it grew the metal in 19 of the 24 that did (RPBE in 4, and rev-vdW-DF2 in 2 if every adsorbate crowds every other), and wrongly in 3 of the 11 that didn't. It was off by 78 K (16%; +58 K) in 18 lowest reported temperatures of growth, against 47 K for guessing, and by 267 K (50%; +255 K) in 8 of decomposition, or 126 K (24%; +37 K) with graphite, against 86 K. Temperatures outside 50 to 650 °C count as those ends, and without graphite 9 of the 15 precursors didn't decompose below 650 °C. Most of the processes that grew the metal burn the ligands of Ru, Rh or Ir, and none confirms the model's growth from a chloride, or of a silicide or an aluminide.", "The model also missed our pass mark on published processes for Co, Cu, Ni, Pt, W and four nitrides, with no silicide or aluminide among them. They were listed beforehand, but the model was then changed after runs on closely related cycles, and a few weren't calculated. In rev-vdW-DF2 it grew the metal in 13 of 15 that did (7 if every adsorbate crowds every other, and 4 in RPBE), though two of those were only a Cu precursor's own decomposition. The count stayed at 13 until more of nitrogen's steps were added, which made it 14, but that came after these results had been seen, so the gain is no test. It grew the metal in just 2 of 12 more that had been set aside as poorer tests. It grew a conducting nitride in 2 of 10 that did, and only from 450 °C. Of 28 that gave an oxide, another nitride or nothing, it wrongly grew the conductor in 11 (4 with that crowding), and nothing in 14. With O₂ or O₃ as the only co-reactant, all 12 processes of Co, Cu, Ni and W really gave oxides, but it gave the metal in 7. It was off by a mean 122 K (23% of the absolute temperature; +89 K with its sign) in 11 lowest reported temperatures of growth, most of all on the nitrides, against 79 K for guessing their median. In 11 temperatures of decomposition, many only bounds and none on Cu or Ni, it was off by 264 K (51%; +264 K), or 135 K (26%; +84 K) with graphite, against 66 K. Those figures count as 650 °C the 2 that didn't grow below that, and the 7 that didn't decompose (1 with graphite).", "Against the tabulated enthalpies of 26 whole reactions of 12 precursors (halides, carbonyls and RuO₄), for each molecule of precursor, the mean absolute error was 1.57 eV (47% of the mean size) in rev-vdW-DF2, 1.59 (47%) in r²SCAN+rVV10, 1.94 (57%) in optB88-vdW and 1.76 (52%) in RPBE. Every one was too far uphill in every method, so the methods' spread doesn't show this error. VASP repeated three of them in all but RPBE, and was a further 0.05 to 0.36 eV uphill (2% to 13% of the error). In rev-vdW-DF2, 93 differences between them of over 0.3 eV (5.1 on average) were 15% off, and 95% had the right sign. So rev-vdW-DF2 missed our pass mark (0.5 eV and 15%). For 3 that burn two precursors' ligands, the mean absolute error was 5.53 eV (8.9% of the mean size) in rev-vdW-DF2, 4.46 (7.1%) in r²SCAN+rVV10, 5.67 (9.1%) in optB88-vdW and 4.88 (7.8%) in RPBE. So rev-vdW-DF2 missed our pass mark (the same).", "Against 15 barriers of small molecules on Ru, Rh, Ir and NiAl, derived from measurements (three are those of functionals that match molecular beams, one of them RPBE), the mean absolute error was 0.41 eV (46% of the mean size) in rev-vdW-DF2, 0.50 (55%) in r²SCAN+rVV10, 0.35 (39%) in optB88-vdW and 0.16 (18%) in RPBE. On average rev-vdW-DF2 put the 7 from the gas 0.56 eV (77%) too low, the 5 splittings on the surface 0.29 eV (31%) too low and the 3 recombinations 0.28 eV (22%) too high. In rev-vdW-DF2, 29 differences between them of over 0.2 eV (0.87 on average) were 58% off, and 86% had the right sign. So rev-vdW-DF2 missed our pass mark (0.2 eV and 25%, with differences under 50% off and 85% right in sign). RPBE met it. Trends between faces are barely tested. No measured case had a halogen, a precursor or a large ligand, or was on Mo or a silicide.", "Against 9 binding energies of H, O and small molecules on Ru, Rh and Ir, derived from measurements, the mean absolute error was 0.33 eV (29% of the mean size) in rev-vdW-DF2, 0.49 (43%) in r²SCAN+rVV10, 0.33 (29%) in optB88-vdW and 0.29 (25%) in RPBE. In rev-vdW-DF2, all of them were too strong. RPBE's error is mostly that of NH₃ and two alkanes, which it binds too weakly or not at all. So rev-vdW-DF2 missed our pass mark (0.2 eV and 25%, with differences under 50% off and 85% right in sign). Trends between faces are barely tested. No measured case had a halogen, a precursor or a large ligand, or was on Mo or a compound."], "this_network": {"fragments": 70, "steps": {"with a saddle": 107, "with no saddle on their lowest proposed path": 4, "with an estimated top": 4}, "layers": 16}, "how_steps_are_given": "All are for the bare face, and count from reactants that lie apart, so crowding changes them. A rate is the constant times each reactant's coverage, and a landing's is for one site at its dose's pressure. The lists of fastest steps rank only scissions, chosen transfers and desorption, and not additions or most other reverse steps, which may be faster.", "cycle": {"simulation": "rev-vdW-DF2's at 125 °C", "outcome": "self-limited growth, off the film's composition, with solid Si3N4 favoured", "its last cycle's balance for each Ni atom, to two figures, without traces but with side reactions, which an endless supply of gas can make huge": "Ni(Me-amd)2(g) + 2.1 SiH4(g) → NiSi2(s) + 0.068 [CH3][N]1[SiH]2[N]([CH3])[C]12[CH3](g) + 0.19 HMe-amd(g) + 1.8 CH3NC(CH3)NCH2(g) + 4.9 H2(g)", "doubt": "On a real face they may stay, or react in another way.", "route": "One closed route along that cycle's net flows, for one unit of NiSi2. Others run beside it, so its net reaction needn't be the balance.", "net": {"reaction": "Ni(Me-amd)2(g) + 2 SiH4(g) → NiSi2(s) + 2 CH3NC(CH3)NCH2(g) + 5 H2(g)", "electronic energy, and free energy at 200, 300 and 400 °C with each gas at 1 bar, in eV": {"rev-vdW-DF2": [0.4, -2.35, -2.83, -3.33], "r²SCAN+rVV10": [0.71, -2.04, -2.53, -3.02], "optB88-vdW": [-2.03, -2.51, -3.01], "RPBE": [0.52, -2.24, -2.72, -3.21]}, "by_other_methods": {"about": "Enthalpy at 298 K, partly from measurement. The gases and the solid's free atoms are in each method, in Gaussians, with rev-vdW-DF2's vibrations. It has no spin–orbit coupling, whose lowering of a heavy atom would put deposition further downhill. No rate or simulation uses it. Against the tabulated enthalpies of 12 reductions of gaseous halides and oxides by H₂, the mean absolute error was 0.46 eV (20% of the mean size) in ωB97M-V, 0.55 (23%) in ωB97M(2) and 0.35 (15%) in CCSD(T). So ωB97M-V missed our pass mark (0.5 eV and 15%). On the 26 reactions by which the slabs' methods were checked, the mean absolute error was 0.72 eV (21% of the mean size) in ωB97M-V, 0.85 (25%) in ωB97M(2) and 0.32 (9.4%) in CCSD(T). On the 3 that burn ligands, the mean absolute error was 1.68 eV (2.7% of the mean size) in ωB97M-V, 1.68 (2.7%) in ωB97M(2) and 0.32 (2.1%) in CCSD(T) (on the 1 that gave a value). No scored case had Rh or Ir. The double hybrid ωB97M(2) can break down on Ni and Co complexes: it gives 4.0 eV for Ni(CO)4 → Ni + 4 CO, over twice CCSD(T)'s 1.9. No scored case had Co.", "enthalpy_at_25_°C_eV": {"CCSD(T)": 0.22, "ωB97M-V": 0.01, "ωB97M(2)": 0.88}}}, "doses": [{"dose": "Ni(Me-amd)2", "sum": "Ni(Me-amd)2(g) + 2 Si* → NiSi2(s) + 2 CH3NC(CH3)NCH2(g) + H2(g)", "steps": [{"step": "Ni(Me-amd)2(g) → Ni(Me-amd)2*", "rev-vdW-DF2": [-4.97, 0.0, 3.7, 3.7, 3.7], "r²SCAN+rVV10": [-5.52, 0.0, 3.7, 3.7, 3.7], "optB88-vdW": [-4.86, 0.0, 3.7, 3.7, 3.7], "RPBE": [-2.9, 0.0, 3.7, 3.7, 3.7]}, {"step": "Ni(Me-amd)2* → Ni(Me-amd)* + Me-amd*", "note": "Its lowest proposed path had no saddle. Any further barrier is the height of a pose on that path over the lowest one.", "rev-vdW-DF2": [-1.27, 0.0, 13.0, 13.1, 13.1], "r²SCAN+rVV10": [-1.49, 0.0, 13.0, 12.8, 12.7], "optB88-vdW": [-1.31, 0.0, 13.0, 13.1, 13.1], "RPBE": [0.0, 13.0, 13.1, 13.1], "log10_prefactor": 13.1}, {"step": "Ni(Me-amd)* → Ni* + Me-amd*", "rev-vdW-DF2": [-0.24, 0.5, 8.0, 8.9, 9.6], "r²SCAN+rVV10": [-0.26, 0.65, 6.4, 7.6, 8.4], "optB88-vdW": [-0.26, 0.47, 8.3, 9.2, 9.8], "RPBE": [-0.3, 0.39, 9.2, 9.9, 10.4], "bonds_at_the_saddle": "Ni–N 3.67 Å", "log10_prefactor": 13.3}, {"step": "Me-amd* → CH3NC(CH3)NCH2* + H*", "times": "2", "rev-vdW-DF2": [-0.35, 1.18, 1.9, 3.7, 5.1], "r²SCAN+rVV10": [-0.51, 1.19, 1.8, 3.6, 5.0], "optB88-vdW": [-0.34, 1.22, 1.5, 3.4, 4.8], "RPBE": [-0.2, 1.48, -1.4, 1.1, 2.8], "bonds_at_the_saddle": "C–H 1.64 Å", "log10_prefactor": 14.1}, {"step": "CH3NC(CH3)NCH2* → CH3NC(CH3)NCH2(g)", "times": "2", "rev-vdW-DF2": [3.85, 3.85, -20.0, -13.1, -8.2], "r²SCAN+rVV10": [4.38, 4.38, -25.7, -17.7, -12.2], "optB88-vdW": [3.83, 3.83, -19.9, -13.0, -8.1], "RPBE": [2.4, 2.4, -4.6, -0.4, 2.6], "log10_prefactor": 20.8}, {"step": "2 H* → H2*", "rev-vdW-DF2": [0.8, 1.15, 1.7, 3.8, 5.2], "r²SCAN+rVV10": [1.01, 1.35, -0.4, 2.0, 3.7], "optB88-vdW": [0.84, 1.24, 0.8, 3.0, 4.6], "RPBE": [0.77, 1.17, 1.5, 3.6, 5.1], "bonds_at_the_saddle": "H–H 1.38 Å", "log10_prefactor": 13.9}, {"step": "H2* → H2(g)", "rev-vdW-DF2": [0.1, 0.1, 13.0, 13.1, 13.1], "r²SCAN+rVV10": [0.2, 0.2, 13.0, 13.1, 13.1], "optB88-vdW": [0.05, 0.05, 13.0, 13.1, 13.1], "RPBE": [-0.11, 0.0, 13.0, 13.1, 13.1], "log10_prefactor": 13.9}, {"step": "Ni* → Ni(s)", "reaction_energy_eV": {"rev-vdW-DF2": 0.43, "r²SCAN+rVV10": 0.46, "optB88-vdW": 0.39, "RPBE": 0.47}}, {"step": "1/2 Ni(s) + Si* → 1/2 NiSi2(s)", "times": "2", "reaction_energy_eV": {"rev-vdW-DF2": -0.22, "r²SCAN+rVV10": -0.22, "optB88-vdW": -0.22}}]}, {"dose": "SiH4", "sum": "2 SiH4(g) → 4 H2(g) + 2 Si*", "steps": [{"step": "SiH4(g) → SiH4*", "times": "2", "rev-vdW-DF2": [-0.81, 0.0, 5.2, 5.1, 5.1], "r²SCAN+rVV10": [-0.99, 0.0, 5.2, 5.1, 5.1], "optB88-vdW": [-0.69, 0.0, 5.2, 5.1, 5.1], "RPBE": [-0.23, 0.0, 4.2, 3.9, 3.8]}, {"step": "SiH4* → SiH3* + H*", "times": "2", "rev-vdW-DF2": [-0.53, 0.13, 12.1, 12.3, 12.4], "r²SCAN+rVV10": [-0.65, 0.18, 11.6, 11.9, 12.1], "optB88-vdW": [-0.56, 0.14, 12.0, 12.2, 12.4], "RPBE": [-0.51, 0.16, 11.8, 12.0, 12.2], "bonds_at_the_saddle": "Si–H 2.22 Å", "log10_prefactor": 13.5}, {"step": "SiH3* → SiH2* + H*", "times": "2", "rev-vdW-DF2": [-0.71, 8.7, 9.4, 9.8], "r²SCAN+rVV10": [-0.95, 0.38, 9.1, 9.7, 10.1], "optB88-vdW": [-0.67, 0.48, 8.0, 8.8, 9.3], "RPBE": [-0.66, 0.47, 8.0, 8.8, 9.4], "bonds_at_the_saddle": "Si–H 2.10 Å", "log10_prefactor": 13.0}, {"step": "SiH2* → SiH* + H*", "times": "2", "rev-vdW-DF2": [-0.16, 11.5, 11.7, 11.9], "r²SCAN+rVV10": [-0.13, 0.18, 11.1, 11.4, 11.6], "optB88-vdW": [0.17, 11.3, 11.5, 11.7], "RPBE": [-0.17, 0.16, 11.4, 11.6, 11.8], "bonds_at_the_saddle": "Si–H 1.89 Å", "log10_prefactor": 13.0}, {"step": "SiH* → Si* + H*", "times": "2", "rev-vdW-DF2": [-0.1, 0.12, 11.7, 11.8, 12.0], "r²SCAN+rVV10": [-0.2, 0.1, 11.9, 12.0, 12.1], "optB88-vdW": [-0.05, 0.16, 11.3, 11.5, 11.7], "RPBE": [-0.04, 0.22, 10.6, 10.9, 11.2], "bonds_at_the_saddle": "Si–H 1.96 Å", "log10_prefactor": 12.9}, {"step": "2 H* → H2*", "times": "4", "values": "as above"}, {"step": "H2* → H2(g)", "times": "4", "values": "as above"}]}]}, "competing_reactions": {"fastest_steps_of_each_reactant_and_ligand": {"Ni(Me-amd)2*": [{"step": "Ni(Me-amd)2* → Ni(Me-amd)* + Me-amd*", "values": "as above"}, {"step": "Ni(Me-amd)2* + H* → Ni(Me-amd)* + HMe-amd*", "note": "Its top isn't a converged saddle, but is held where a learned potential's was.", "rev-vdW-DF2": [-0.8, 0.8, 5.3, 6.8, 7.7], "r²SCAN+rVV10": [-0.9, 0.96, 3.6, 5.3, 6.5], "optB88-vdW": [-0.8, 0.9, 4.2, 5.8, 7.0], "RPBE": [0.82, 5.1, 6.6, 7.6], "log10_prefactor": 13.8}, {"step": "Ni(Me-amd)2* → Ni(CH3NC(CH3)NCH2)(Me-amd)* + H*", "rev-vdW-DF2": [-0.35, 1.05, 3.6, 5.3, 6.5], "r²SCAN+rVV10": [-0.44, 1.19, 2.1, 4.1, 5.5], "optB88-vdW": [-0.42, 0.99, 4.2, 5.8, 6.9], "RPBE": [1.11, 3.0, 4.8, 6.1], "bonds_at_the_saddle": "C–H 2.10 Å", "log10_prefactor": 14.5}, {"step": "Ni(Me-amd)2* → Ni(Me-amd)2(g)", "rev-vdW-DF2": [4.97, 4.97, -30.0, -21.0, -14.7], "r²SCAN+rVV10": [5.52, 5.52, -35.8, -25.8, -18.8], "optB88-vdW": [4.86, 4.86, -28.9, -20.1, -13.9], "RPBE": [2.9, 2.9, -8.0, -2.8, 0.8], "log10_prefactor": 22.7}], "SiH4*": [{"step": "SiH4* → SiH3* + H*", "values": "as above"}, {"step": "SiH4* → SiH4(g)", "rev-vdW-DF2": [0.81, 0.81, 7.8, 9.2, 10.1], "r²SCAN+rVV10": [0.99, 0.99, 5.8, 7.6, 8.8], "optB88-vdW": [0.69, 0.69, 9.0, 10.2, 11.0], "RPBE": [0.23, 0.23, 13.0, 13.1, 13.1], "log10_prefactor": 16.2}], "Me-amd*": [{"step": "Me-amd* → CH3NC(CH3)NCH2* + H*", "values": "as above"}]}, "the_precursor_alone": {"gases_given_off_less_taken_up_per_nm2": {"CH3NC(CH3)NCH2(g)": 16000, "Ni(Me-amd)2(g)": -8200, "H2(g)": 8000, "HMe-amd(g)": 260, "CH3CN(g)": 3.2, "CH3CHNCH3(g)": 2.1, "NH3(g)": 1.9}, "left_on_each_nm2": {"Ni*": 7.0, "N*": 3.2, "C2*": 1.1, "C*": 0.58, "CH*": 0.11}, "one_of_its_routes": "Ni(Me-amd)2(g) → Ni(s) + 2 CH3NC(CH3)NCH2(g) + H2(g)", "steps": [{"step": "Ni(Me-amd)2(g) → Ni(Me-amd)2*", "values": "as above"}, {"step": "Ni(Me-amd)2* → Ni(Me-amd)* + Me-amd*", "values": "as above"}, {"step": "Ni(Me-amd)* → Ni(CH3NC(CH3)NCH2)* + H*", "times": "2", "rev-vdW-DF2": [-0.53, 1.17, 1.7, 3.6, 4.9], "r²SCAN+rVV10": [-0.65, 1.28, 0.6, 2.7, 4.2], "optB88-vdW": [-0.54, 1.24, 0.9, 3.0, 4.4], "RPBE": [-0.56, 1.35, -0.2, 2.0, 3.6], "bonds_at_the_saddle": "C–H 1.67 Å", "log10_prefactor": 13.9}, {"step": "Ni(CH3NC(CH3)NCH2)* → Ni* + CH3NC(CH3)NCH2*", "times": "2", "note": "Its lowest proposed path had no saddle. Any further barrier is the height of a pose on that path over the lowest one.", "rev-vdW-DF2": [-0.06, 7.8, 8.5, 9.0], "r²SCAN+rVV10": [-0.12, 0.4, 7.5, 8.3, 8.8], "optB88-vdW": [-0.05, 0.36, 8.0, 8.6, 9.1], "RPBE": [0.06, 0.48, 6.7, 7.6, 8.2], "log10_prefactor": 11.8}, {"step": "Ni* + Me-amd* → Ni(Me-amd)*", "rev-vdW-DF2": [0.24, 5.3, 6.7, 7.6], "r²SCAN+rVV10": [0.26, 0.9, 3.5, 5.2, 6.4], "optB88-vdW": [0.26, 5.4, 6.8, 7.7], "RPBE": [0.3, 0.69, 5.9, 7.1, 8.0], "bonds_at_the_saddle": "Ni–N 3.67 Å", "log10_prefactor": 13.1}, {"step": "CH3NC(CH3)NCH2* → CH3NC(CH3)NCH2(g)", "times": "2", "values": "as above"}, {"step": "2 H* → H2*", "values": "as above"}, {"step": "H2* → H2(g)", "values": "as above"}, {"step": "Ni* → Ni(s)", "values": "as above"}]}, "by_thermodynamics": {"Ni(Me-amd)2": {"reaction": "23 NiSi(s) + Ni(Me-amd)2(g) → 12 Ni2Si(s) + Si3N4(s) + 8 SiC(s) + 9 H2(g)", "electronic energy, and free energy at 200, 300 and 400 °C with each gas at 1 bar, in eV": {"rev-vdW-DF2": [-8.22, -13.68, -14.43, -15.18], "r²SCAN+rVV10": [-9.9, -15.35, -16.11, -16.86], "optB88-vdW": [-9.29, -14.75, -15.51, -16.26], "RPBE": [-4.71, -10.17, -10.93, -11.68]}}, "SiH4": {"reaction": "NiSi(s) + SiH4(g) → NiSi2(s) + 2 H2(g)", "electronic energy, and free energy at 200, 300 and 400 °C with each gas at 1 bar, in eV": {"rev-vdW-DF2": [-0.23, -0.75, -0.85, -0.95], "r²SCAN+rVV10": [-0.29, -0.81, -0.91, -1.01], "optB88-vdW": [-0.08, -0.61, -0.7, -0.8], "RPBE": [-0.02, -0.54, -0.64, -0.74]}}}, "decomposition_in_the_gas": {"method": "Single points in Gaussian bases in our DFT code, on PBE0-D3(BJ) structures, for the single steps that a search with the learned potential OrbMol-v2 found likeliest. Saddles have transition-state theory's rates, and bonds that break without one a ceiling, from rejoining at every collision. Surfaces, chains and routes of several steps aren't counted, and can be far faster. Against 5 measured rates of silanes' and aluminium alkyls' eliminations at high pressure, the rates were off by a mean factor of 18.1 in ωB97M-V, 19.8 in PBE0-D3(BJ) and 86.0 in r²SCAN-D4. So ωB97M-V missed our pass mark (tenfold, with differences under 50% off and 85% right in sign). No transition metal's rate was checked, nor the slowing at low pressure. These rates aren't in the simulation.", "Ni(Me-amd)2": {"fastest_at_400_°C": "Ni(Me-amd)2 → NiH(Me-amd) + CH3NC(CH3)NCH2", "doubts": ["Some of these results are doubtful; see the notes after them."], "log10 of a ceiling on the calculated channels' forward rate per second at 200, 300 and 400 °C": {"ωB97M-V": [-7.4, -2.3, 1.3], "PBE0-D3(BJ)": [-8.8, -3.4, 0.4], "r²SCAN-D4": [-7.5, -3.5, -0.3], "ωB97M(2)": [-10.5, -4.7, -1.8], "CCSD(T)": [-9.3, -5.1, -1.8]}, "notes_on_the_results": {"doubts": ["The fastest channel, Ni(Me-amd)2 → NiH(Me-amd) + CH3NC(CH3)NCH2, needs a change of spin, so its real rate may be lower by many powers of ten.", "ωB97M-V's energy of Ni(Me-amd)2 → NiH(Me-amd) + CH3NC(CH3)NCH2 is 43 kJ/mol below CCSD(T)'s 326 (both electronic), so the main value is unsure.", "The energy of Ni(Me-amd)2 → NiH(Me-amd) + CH3NC(CH3)NCH2 by ωB97M(2) lies 43 kJ/mol outside the other functionals' 283 to 305 (all electronic). Either side may be wrong."]}}, "SiH4": {"fastest_at_400_°C": "SiH4 → SiH2 + H2", "doubts": ["This molecule is one of the check's. At 837 °C and high pressure, ωB97M-V's rate for single molecules is 7.4 times too slow."], "log10 of the calculated channels' forward rate per second at 200, 300 and 400 °C": {"ωB97M-V": [-13.9, -9.4, -6.3], "PBE0-D3(BJ)": [-14.8, -10.2, -6.9], "r²SCAN-D4": [-15.2, -10.5, -7.2], "ωB97M(2)": [-14.9, -10.2, -7.0], "CCSD(T)": [-14.4, -9.8, -6.7]}}}}, "one_simulated_cycle": {"about": "Only the largest amounts are given.", "doses": [{"dose": "Ni(Me-amd)2", "gases_given_off_less_taken_up": {"HMe-amd(g)": 0.19, "[CH3][N]1[SiH]2[N]([CH3])[C]12[CH3](g)": 0.026}, "left_after_its_purge": {"CH2*": 3.5, "SiN(C(CH3)(NCH3))(CH3)*": 2.6, "Si*": 2.5, "N*": 2.5, "H*": 1.6}}, {"dose": "SiH4", "gases_given_off_less_taken_up": {"H2(g)": 4.4, "SiH4(g)": -2.2, "CH3NC(CH3)NCH2(g)": 0.58, "[CH3][N]1[SiH]2[N]([CH3])[C]12[CH3](g)": 0.045, "CH3CHNCH3(g)": 0.0076, "HMe-amd(g)": 0.0061}, "left_after_its_purge": {"Si*": 5.3, "CH2*": 3.5, "N*": 2.5, "H*": 2.0, "SiN(C(CH3)(NCH3))(CH3)*": 2.0, "CH3NC(CH3)N*": 0.86}, "change_in_solids": {}}], "atoms_still_piling_up_in_each_cycle": {"Si": 0.028}}, "simulated_window_up_to_400_°C": {"rev-vdW-DF2": "none", "r²SCAN+rVV10": "none", "optB88-vdW": "none", "RPBE": "none", "agreement": "No functional has one.", "rev-vdW-DF2, if every adsorbate crowds every other": "none", "self-limited growth, without the window's other conditions": {"rev-vdW-DF2": "75 to 150 °C", "r²SCAN+rVV10": "100 to 200 °C", "optB88-vdW": "100 to 150 and 225 °C", "RPBE": "50 to 125 °C"}}}